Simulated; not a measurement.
{"formula": "C18H24CuN2O16S2", "space_group": "P-1", "property": "band gap", "method": {"name": "HSE06, without phonons or spin–orbit coupling", "program": "dft", "known_error": "In our tests on nine magnetic oxides of copper, HSE06's gap was always wider than the measured one, by 1.4 eV on average."}, "notes": ["Excitations within a partly filled d shell can absorb light far below this gap.", "Coordinates of k are in the reciprocal axes of the conventional cell.", "The remaining notes are on the crystal's structure and ground state.", "r²SCAN binds monovalent Cu in oxides too weakly against divalent Cu and the metal, by about 0.1 eV for each Cu atom in our test against measurement. So it makes Cu₂O unstable against CuO and Cu, though the real one is stable.", "r²SCAN+rVV10 can choose the wrong magnetic order, or give one to a crystal that really has none."], "caution": "The crystal's structure or ground state is in some doubt; see the notes after the results.", "values": {"band_gap_eV": 4.22, "gap_type": "direct", "valence_top_at": "zone-boundary point k = (0.5, 0.5, 0)", "conduction_bottom_at": "zone-boundary point k = (0.5, 0.5, 0)", "least_direct_gap_eV": 4.22, "sizes_of_the_largest_moments_within_atomic_spheres_μB": {"Cu": 0.79}}, "structure": {"cell": {"a": 5.095, "b": 5.437, "c": 20.938, "alpha": 84.3, "beta": 88.91, "gamma": 84.54}, "sites": [["N", "2i", 0.1334, 0.5624, 0.1903], ["H", "2i", 0.0183, 0.5306, 0.3597], ["H", "2i", 0.0638, 0.4258, 0.7996], ["H", "2i", 0.0836, 0.1652, 0.441], ["H", "2i", 0.2752, 0.18, 0.1952], ["H", "2i", 0.2508, 0.6393, 0.9711], ["H", "2i", 0.2087, 0.0859, 0.6575], ["H", "2i", 0.2736, 0.2917, 0.9035], ["H", "2i", 0.2745, 0.7297, 0.7386], ["H", "2i", 0.3201, 0.5103, 0.5322], ["H", "2i", 0.4044, 0.7335, 0.0293], ["H", "2i", 0.4367, 0.3803, 0.1392], ["H", "2i", 0.4693, 0.047, 0.9109], ["Cu", "1a", 0, 0, 0], ["C", "2i", 0.0678, 0.2803, 0.109], ["C", "2i", 0.1862, 0.3947, 0.3562], ["C", "2i", 0.223, 0.1917, 0.4017], ["C", "2i", 0.2456, 0.3447, 0.1604], ["C", "2i", 0.3677, 0.4214, 0.3059], ["C", "2i", 0.3775, 0.9521, 0.6533], ["C", "2i", 0.4402, 1.0172, 0.3966], ["C", "2i", 0.4139, 0.7501, 0.6992], ["C", "2i", 0.4686, 0.7953, 0.4437], ["O", "2i", 0.1406, 0.8642, 0.2695], ["O", "2i", 0.1721, 0.1201, 0.0737], ["O", "2i", 0.1639, 0.6214, 0.8947], ["O", "2i", 0.2314, 0.6889, 0.0153], ["O", "2i", 0.3031, 0.7577, 0.4865], ["O", "2i", 0.3478, 0.1565, 0.9339], ["O", "2i", 0.3205, 0.3573, 0.5643], ["O", "2i", 0.4424, 0.2852, 0.7848], ["S", "2i", 0.306, 0.6667, 0.2443]], "relaxed_in": "r²SCAN+rVV10", "starting_structure": "a measured one from the Crystallography Open Database"}, "ground_state": {"method": "r²SCAN+rVV10", "program": "dft", "energy_above_hull_meV_per_atom": 182, "band_gap_eV": 1.65, "magnetic_order": "ferromagnetic", "kind_of_order_is_decided_in_this_method": false}, "notes_on_the_results": {"notes": ["Both edges belong to the majority spin.", "The conduction bands are as low at the zone-boundary point k = (0.5, 0.5, 0.5), to within 0.01 eV.", "The remaining notes are on the crystal's structure and ground state.", "Its volume ends 7% smaller than in the measured structure from which it began. The calculation leaves out thermal and zero-point expansion.", "The magnetic order is undecided, since the lowest states are too close to rank with confidence.", "The gap depends on the order: in r²SCAN+rVV10 and on the same k-points, another state, with opposed spins and no net moment, has a gap that is 0.10 eV wider."]}, "run_times": {"this_property": ["HSE06 single point with band energies (63 atoms, 16 k-points, bands at 5 k-points, spin-polarised): 1.7 min on 32 vCPUs (Intel Xeon)."]}}